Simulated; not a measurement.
{"formula": "VRuSb", "space_group": "F-43m", "property": "Bader charges", "method": {"name": "r²SCAN, with Bader's analysis of the density", "program": "our DFT code", "known_error": "In our tests on over 100 crystals, our DFT code's and VASP's mean charges of an element differed by 0.01 e in the median, and by about 0.3 e at most, in perchlorates, where our DFT code's match a calculation with all the electrons."}, "notes": ["A Bader charge is not an oxidation state: in a salt it's usually smaller, and in an alloy it also counts how the atoms share the space.", "Our own script averages the atoms' charges, and gives any maximum of the density on a bond between two like atoms of a non-metal or metalloid to those atoms.", "The values leave out spin–orbit coupling."], "caution": "The crystal's structure or ground state is in some doubt; see the notes after the results.", "structure": {"cell": {"a": 6.007}, "sites": [["V", "4a", 0, 0, 0], ["Ru", "4c", 0.25, 0.25, 0.25], ["Sb", "4b", 0.5, 0.5, 0.5]], "relaxed_in": "r²SCAN", "starting_structure": "a calculated one from the Materials Project"}, "values": {"mean_charges_e": {"V": 1.12, "Ru": -1.1, "Sb": -0.02}, "mean_basin_volumes_Å3": {"V": 11.6, "Ru": 20.3, "Sb": 22.3}}, "ground_state": {"method": "r²SCAN", "program": "our DFT code", "energy_above_hull_meV_per_atom": 14, "magnetic_order": "none"}, "notes_on_the_results": {"notes": ["The remaining notes are on the crystal's structure and ground state.", "In r²SCAN, a gap as narrow as this crystal's is often half the real one, or less."]}, "run_times": {"this_property": ["Our DFT code, r²SCAN single point with Bader charges (3 atoms, 9×9×9 k-mesh): 8 s on 4 vCPUs (AMD EPYC)."]}}